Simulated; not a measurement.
{"formula": "SrMoSiO5", "space_group": "C2/c", "property": "surface energy and band edges", "of": {"face": "(1 1 -1)", "terminations": ["Sr, with O at 0.76 Å beneath it as cut", "O, with Mo at 0.93 Å beneath it as cut"]}, "method": {"name": "r²SCAN+U (U = 2.7 eV on Mo) on a slab", "program": "dft", "known_error": "Magnets with a gap are untested, and on ten faces of other crystals ionisation energies were on average 0.8 eV too low in r²SCAN and 0.4 eV off in HSE06, and up to 1.7 and 1.1 too low. No slab in those tests had a U."}, "notes": ["The slab was started in the crystal's magnetic order, and no other was tried at the face.", "The band edges are the crystal's own, and leave out the face's states in the gap, which either side may hold.", "The moments are sizes, for each element's outermost atoms, however deep those lie. Each is within a sphere whose radius is about 0.4 of its atom's shortest bond, so a change in that bond at the face changes the value by that alone.", "The cut isn't flat, but goes round some atoms.", "The slab's two sides differ, so its energy and stress are their means, and any pair of numbers is in the order of the terminations.", "The slab is bare and stoichiometric. A learned potential (PET-OMat) chose its cut and starting positions, from which r²SCAN+U relaxed it, with its middle held. A reconstruction may have been missed.", "The remaining notes are on the crystal's structure and ground state.", "The gap in r²SCAN+U may be too narrow, but a U on Mo or W can also open a gap in a crystal that is really a metal.", "r²SCAN+U can choose the wrong magnetic order, or give one to a crystal that really has none."], "caution": "Some of these results are doubtful; see the notes after them.", "values": {"mean_surface_energy_J_per_m2": 1.23, "ionisation_energy_eV": [3.75, 3.9], "electron_affinity_eV": [2.71, 2.86], "empty_surface_states_below_conduction_bottom_eV": 0.25, "mean_tensile_surface_stress_averaged_over_directions_N_per_m": 0.2, "outer_atoms_move_out_from_slab_middle_A": [{"Sr": -0.52}, {"O": 0.17}], "moment_within_spheres_of_topmost_atoms_μB": [{"Mo": 1.01}, {"Mo": 0.46}], "their_moment_within_spheres_in_the_crystal_μB": [{"Mo": 1.07}, {"Mo": 1.07}]}, "structure": {"cell": {"a": 6.795, "b": 9.088, "c": 7.295, "beta": 114.25}, "sites": [["Sr", "4e", 0, 0.3338, 0.25], ["Mo", "4a", 0, 0, 0], ["Si", "4e", 0, 0.6852, 0.25], ["O", "4e", 0, 0.0629, 0.25], ["O", "8f", 0.0975, 0.2145, 0.6197], ["O", "8f", 0.1838, 0.4258, 0.9045]], "relaxed_in": "r²SCAN+U (U = 2.7 eV on Mo)", "starting_structure": "a calculated one from the Alexandria database", "slab": {"atoms": 160, "thickness_A": 24.7, "surface_cell": {"a": 7.66, "b": 11.35, "gamma": 107.3}}}, "ground_state": {"method": "r²SCAN+U", "program": "dft", "energy_above_hull_meV_per_atom": 2, "magnetic_order": "antiferromagnetic"}, "notes_on_the_results": {"notes": ["A calculation of the band edges in HSE06 failed.", "The cut breaks 12.0 Sr–O (2.46 to 2.72 Å) and 7.2 Mo–O (1.91 to 2.13 Å) bonds per nm², besides 4.8 Sr–O (3.35 Å) contacts, for the two new faces together.", "In the slab's middle, the orbitals that have a U started from the crystal's own filling. Near its faces they went on from a thinner slab's, which had started from that too. The free atoms were slightly shaken. Some or all of the outer Mo ions ended in another filling than the crystal's. The outer ions' other fillings weren't searched, and one may lie lower."]}, "run_times": {"this_property": ["The learned potential PET-OMat, first guess at the structure, which DFT may not use (32 atoms): 8 s on 4 vCPUs (Intel Xeon).", "The learned potential PET-OMat, screening and relaxations of candidate slabs, 4 runs: from 2.8 min (at most 96 atoms, 1 face) to 11 min (at most 96 atoms, 10 faces) on 16 vCPUs (AMD EPYC), summing to 25 min.", "r²SCAN+U relaxation in a fixed cell, 11 runs (spin-polarised): from 47 s (32 atoms, 30 k-points, 6 steps) to 11 min (160 atoms, 6 k-points, cell with vacuum, 7 steps) on 16 vCPUs (AMD EPYC), summing to 39 min.", "r²SCAN+U single point, 21 runs (spin-polarised): from 13 s (32 atoms, 36 k-points) to 21 min (96 atoms, 40 k-points, cell with vacuum) on 16 vCPUs (AMD EPYC), summing to 76 min.", "r²SCAN+U single point with band energies, 4 runs (spin-polarised): from 12 s (32 atoms, 3×3×3 k-mesh, bands at 1 k-point) to 16 min (160 atoms, 12 k-points, bands at 17 k-points, cell with vacuum) on 16 vCPUs (AMD EPYC), summing to 28 min.", "HSE06 single point with band energies, 2 runs (32 atoms, 3×3×3 k-mesh, bands at 5 k-points, spin-polarised): 67 to 89 s each on 16 vCPUs (AMD EPYC).", "PBEsol+U single point, 2 runs (32 atoms, 8 k-points, spin-polarised): 11 to 13 s each on 4 vCPUs (AMD EPYC).", "PBEsol+U search for the lowest filling of the orbitals (32 atoms, 8 k-points, spin-polarised, light settings): 1.7 min on 4 vCPUs (AMD EPYC).", "HSE06 single point, unfinished (64 atoms, 6 k-points, spin-polarised, cell with vacuum): 13 h on 16 vCPUs (AMD EPYC).", "HSE06 single point, unfinished (96 atoms, 6 k-points, spin-polarised, cell with vacuum): 5.1 h on 32 vCPUs (AMD EPYC).", "HSE06 single point (64 atoms, 6 k-points, spin-polarised, cell with vacuum): 74 min on 32 vCPUs (AMD EPYC).", "Together these used 448 vCPU-hours.", "These runs were for 4 cuts of its faces together."]}}